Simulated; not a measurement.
{"formula": "ZnIn2Sn", "space_group": "P4/mmm", "property": "orbital make-up of the electronic states", "method": {"name": "r²SCAN, with Löwdin's projections of the states", "program": "our DFT code", "known_error": "In our tests on 61 crystals, our DFT code and VASP agreed within 0.05 eV on a centre and 1 point on a share nine times in ten, but another choice of orbitals often changes a share by 10 to 60% of itself, and typically moves a centre by 0.1 eV, or by 0.3 for an early metal's d and 0.7 for a metal's p."}, "notes": ["Our DFT code projects the states on free atoms' orbitals, made orthogonal by Löwdin's method, and our own script averages over energy, so counts and shares are approximate.", "A shell's centre is the mean energy of the middle 80% of its filled states, over all its element's atoms, and its marks are the means around their 10% and 90% points. Its count includes its share of the bonds, so a formally empty shell has one too.", "In our tests against measurement (in arXiv:1505.05245 and arXiv:2007.11150), r²SCAN put the d states of Zn and Cd 1.6 to 3.2 eV too high.", "Energies are from the Fermi level, and states are counted down to −17 eV. A shell may have gaps between its marks, so its centre is a mean and needn't be a level. Weight in a distant band can pull a mark far out, and the centre too.", "Densities of states are of both spins, and are converged to about 5%, except beside narrow peaks and in dips. Those at the Fermi level are averaged over about 0.1 eV, so beside a steep edge they take in its tail.", "The rest of the states lies in shells that aren't named, such as most elements' outer s, or in no orbital, as between the atoms. Most metals' empty p shells aren't projected on, so their neighbours' counts and shares take in part of that weight.", "These states are calculated without spin–orbit coupling, which would split In 5p and Sn 5p.", "The remaining notes are on the crystal's structure and ground state.", "r²SCAN puts grey tin, the reference for Sn, about 0.1 eV per atom too far below white tin, the metal (against the real difference in Mehl et al., arXiv:2010.07168). So a metal's formation energy can be about 0.1 eV too high for each Sn atom, as our fit to measured intermetallics also finds, with a wide scatter. That changes its energy above the hull only where elemental Sn is a competing phase."], "values": {"filled_shells": {"Zn 3d": {"electrons_per_atom": 10.0, "centre_eV": -7.64, "lower_mark_eV": -7.8, "upper_mark_eV": -7.4}, "In 5s": {"electrons_per_atom": 1.4, "centre_eV": -4.78, "lower_mark_eV": -8.7, "upper_mark_eV": -1.0}, "In 5p": {"electrons_per_atom": 2.1, "centre_eV": -3.89, "lower_mark_eV": -8.4, "upper_mark_eV": -0.7}, "Sn 5s": {"electrons_per_atom": 1.6, "centre_eV": -6.44, "lower_mark_eV": -9.8, "upper_mark_eV": -1.8}, "Sn 5p": {"electrons_per_atom": 2.3, "centre_eV": -3.23, "lower_mark_eV": -8.0, "upper_mark_eV": -0.5}}, "states_at_the_fermi_level_per_eV_per_atom": 0.45, "mean_states_per_eV_per_atom_in_ranges_from_the_fermi_level": {"−1.5 to 0 eV": 0.41, "−0.3 to 0 eV": 0.41, "0 to 0.3 eV": 0.46, "0 to 1.5 eV": 0.45}, "shares_at_the_fermi_level_percent": {"In 5p": 36, "Sn 5p": 27, "In 5s": 16, "Sn 5s": 6, "the rest": 15}, "states_at_the_fermi_level_per_eV_per_atom_of_its_element": {"Zn 3d": 0.008, "In 5s": 0.14, "In 5p": 0.32, "Sn 5s": 0.1, "Sn 5p": 0.48}}, "structure": {"cell": {"a": 3.288, "c": 8.725}, "sites": [["Zn", "1a", 0, 0, 0], ["In", "2h", 0.5, 0.5, 0.2171], ["Sn", "1b", 0, 0, 0.5]], "relaxed_in": "r²SCAN", "starting_structure": "a calculated one from the Alexandria database"}, "ground_state": {"method": "r²SCAN", "program": "our DFT code", "energy_above_hull_meV_per_atom": 141, "magnetic_order": "none"}, "notes_on_the_results": {"notes": ["Within 1.5 eV of the Fermi level the density of states, per eV and atom and averaged over about 0.1 eV, is highest (0.49) at +1.15 eV. Within 1.5 eV of the Fermi level it is lowest (0.38) at −0.35 eV."]}, "run_times": {"this_property": ["Our DFT code, r²SCAN single point with density of states (4 atoms, 484 k-points, 3,200-point k-mesh for the density of states): 17 s on 4 vCPUs (AMD EPYC)."]}}